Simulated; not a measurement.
{"formula": "Si", "crystal": "Si", "space_group": "Fd-3m", "property": "how much a point defect lowers the lattice thermal conductivity", "of": {"defect": "Zn on Si's site", "site": "8a (0.125, 0.125, 0.125)", "charge": -2, "unpaired_electrons": 0, "guest's_distance_from_that_site_in_r²SCAN_Å": 0.01, "masses_amu": {"Zn": 65.4, "Si": 28.1}, "1e20_per_cm3_as_percent_of_the_atoms": 0.2}, "series": ["Defects on Si's site in Si, at a charge of −2, as scatterers of heat", "Zn on Si's site in Si, at each charge, as a scatterer of heat", "Zn on Si's site in different crystals, at a charge of −2, as a scatterer of heat"], "method": {"programs": "VASP 6.6.1 for the forces, phono3py 4.13 for three-phonon scattering and the Boltzmann equation, FourPhonon 1.3 for four-phonon scattering, and our own scripts for the sum over the three lowest branches, isotope scattering (by Tamura's formula), relaxations, force constants and T-matrix", "steps": ["The defect's spin and starting structure were taken from a separate search of ours in VASP, among several structures. By that search's energies in r²SCAN, set against HSE06's band edges, this is its stable charge for Fermi levels from 0.65 to 1.14 eV above the valence-band top, in a gap of 1.14 eV.", "It was relaxed in r²SCAN in supercells of 64 and 216 sites, and from r²SCAN's structure in HSE06 and in PBEsol in 64, each at that method's own lattice constants, in a uniform background charge. Since one k-point can distort a defect in the small supercell, r²SCAN relaxed it there with 4 symmetric ones, and the force that one alone then leaves was taken out of the other two methods' relaxations. Its distances and stretching constants are given for the large supercell in r²SCAN, and for the small one in the other two.", "In each of those, force constants were calculated for the guest and its first neighbours, and for any far-moved or spin-bearing atoms and their neighbours, by moves of ±0.02 Å, with symmetry used for equivalent atoms. In r²SCAN's small supercell that was done for the nearest 17 atoms, out to about the second neighbours, and every method takes the outer ones' part from there. HSE06 and PBEsol take the change from the small supercell to the large one from r²SCAN. Further out, to about 11 Å, the change in the force constants comes from the defect's strain and the pure crystal's third-order constants.", "Each phonon's rate of scattering is the T-matrix's, which holds to all orders for one defect in an endless crystal (after Mingo and others, 2010). It's averaged over the defect's orientations, multiplied by the concentration, and added to the phonon's other rates. A rate that is given for a frequency is a weighted mean over the phonons within about 12% of it, each scaled to it as the fourth power (or within about 20% and as the square, for the pure crystal's). So near a sharp resonance it can be far from the rate at that very frequency. Mass and bonds interfere, so their separate parts don't add up to the whole. A resonance here is a frequency at which one scattering channel's phase shift rises through an odd multiple of π/2, where that channel scatters as strongly as it can. It may be sharp or very broad, and is counted only if the shift goes on by at least 0.1π before it falls back. The shifts are found with the crystal's spectrum smoothed over about 0.2% of its highest frequency, so a resonance that needs a sharper feature of that spectrum, such as a flat band's edge, isn't counted. In 200 tests on coarser grids of frequencies and wavevectors, 96% gave the same result within 3%. In the others the lowest resonance moved by up to 60%, or was found on only one grid.", "The pure crystal was relaxed in each method, at 0 K and with no thermal expansion. HSE06's was relaxed in r²SCAN with the hybrid's change in the forces and stress added, as found in a supercell of 64 atoms.", "Its harmonic force constants come from moving each atom by ±0.02 Å, in r²SCAN in a supercell of 216 atoms. HSE06's and PBEsol's are those, plus the method's own difference from r²SCAN in 64 atoms. Each supercell has one k-point, away from Γ, and a cutoff of 420 eV.", "Its third- and fourth-order constants were fitted to the forces in small, randomly shaken supercells, in r²SCAN and in PBEsol. HSE06 has no fit of its own. It takes r²SCAN's, with the third order multiplied by 1.02, the ratio of the two methods' cubic forces in one shaken supercell.", "The conductivity is the lattice's alone, with three-phonon, four-phonon and natural isotope scattering, and is a mean over directions unless one is named. Relaxation times were summed over a mesh of 29,791 wavevectors, except in the three lowest branches, which our own script summed over 6,000 distinct ones that crowd towards Γ. There the three- and four-phonon rates are interpolated, with the three-phonon ones near Γ calculated on meshes two and four times as fine. For longer waves than were calculated, both are taken to fall as the square of the frequency. What the full solution of the Boltzmann equation adds to the relaxation times' result was taken from a mesh of 9,261 wavevectors, and the tunnelling between branches was added."], "known_error": "This method missed our pass mark against measurements at 300 K. For 11 impurities that give few free carriers, r²SCAN's added thermal resistivity is typically off by a factor of 1.6, either way, where the mark was 1.5. The worst three are off by 2.5 to 3, and the conductivity itself typically by 22%. Of 21 pairs of their samples that differ clearly, 15 are in the right order. A twelfth impurity gave no result. It's much worse for dopants that give free carriers. For five in Si, 3C-SiC and GaN, the measured added resistivity is typically four times r²SCAN's, and can be far more, probably because the carriers' own scattering is left out. So these values aren't those of a crystal with that many free carriers. The change in the force constants is cut off beyond the nearest atoms, in every method alike. Against r²SCAN's own forces for a frozen sound wave, on ten dopants, that put the bonds' part of the scattering off by about 10% in the middle of the acoustic band, and by a typical factor of 1.5 (2.7 at worst) at the lowest frequencies tested, either way. Against published calculations of 12 defects, r²SCAN's added resistivity is within 40% for nine. For three shallow dopants it's about two to four times smaller than theirs, which we haven't explained."}, "results": {"r²SCAN": {"mean_conductivity_at_300_K_without_free_carriers_W_per_m_K": {"pure": 159, "1e17 per cm³": 158, "1e18 per cm³": 155, "1e19 per cm³": 136, "1e20 per cm³": 84.3, "1e21 per cm³": 33.6}, "defects_per_cm3_that_lower_it_by": {"a tenth": 5.7e+18, "half": 1.2e+20}, "with_1e20_defects_per_cm3": {"fall_at_300_K_percent": 47, "added_thermal_resistivity_at_300_K_m_K_per_kW": 5.6, "conductivity_at_300_K_with_part_of_the_scattering_W_per_m_K": {"the change of mass alone": 107, "the change of the bonds alone": 114}, "other_conductivities_W_per_m_K": {"at 200 K": {"pure": 285, "with_defects": 127}, "at 400 K": {"pure": 110, "with_defects": 65.1}, "at 600 K": {"pure": 67.1, "with_defects": 45.0}, "with boundaries that limit free paths to 20 nm, at 300 K": {"pure": 17.9, "with_defects": 13.3}, "with boundaries that limit free paths to 100 nm, at 300 K": {"pure": 46.2, "with_defects": 25.9}, "with boundaries that limit free paths to 1000 nm, at 300 K": {"pure": 95.0, "with_defects": 43.5}}, "below_which_half_of_the_heat_is_carried_by_relaxation_times_at_300_K": {"frequency_THz": {"pure": 3.1}, "free_path_nm": {"pure": 370}}, "mean_scattering_rates_of_phonons_at_300_K_per_ns": {"1 THz": {"by_the_defects": 0.099, "by_their_mass_alone": 0.05, "by_their_bonds_alone": 0.039, "in_the_pure_crystal": 0.95}, "1.5 THz": {"by_the_defects": 0.65, "by_their_mass_alone": 0.29, "by_their_bonds_alone": 0.2, "in_the_pure_crystal": 2.5}, "2 THz": {"by_the_defects": 3.5, "by_their_mass_alone": 1.2, "by_their_bonds_alone": 0.7, "in_the_pure_crystal": 5.5}, "3 THz": {"by_the_defects": 240, "by_their_mass_alone": 20, "by_their_bonds_alone": 8.3, "in_the_pure_crystal": 14}, "4 THz": {"by_the_defects": 120, "by_their_mass_alone": 67, "by_their_bonds_alone": 87, "in_the_pure_crystal": 41}, "6 THz": {"by_the_defects": 89, "by_their_mass_alone": 33, "by_their_bonds_alone": 59, "in_the_pure_crystal": 53}}}, "lowest_resonance": {"frequency_THz": 3.1}, "the_guest's_neighbours": [{"to": "4 Si", "distance_Å": 2.34, "stretching_constant_eV_per_Å2": 6.2}], "Si's_neighbours_in_the_pure_crystal": [{"to": "4 Si", "distance_Å": 2.36, "stretching_constant_eV_per_Å2": 7.8}], "principal_stiffnesses_against_moving_that_atom_alone_eV_per_Å2": {"Zn": [9.5, 9.5, 9.5], "Si in the pure crystal": [13.8, 13.8, 13.8]}}, "HSE06": {"mean_conductivity_at_300_K_without_free_carriers_W_per_m_K": {"pure": 167, "1e17 per cm³": 167, "1e18 per cm³": 163, "1e19 per cm³": 142, "1e20 per cm³": 86.9, "1e21 per cm³": 34.1}, "defects_per_cm3_that_lower_it_by": {"a tenth": 5.2e+18, "half": 1.1e+20}, "with_1e20_defects_per_cm3": {"fall_at_300_K_percent": 48, "added_thermal_resistivity_at_300_K_m_K_per_kW": 5.5, "conductivity_at_300_K_with_part_of_the_scattering_W_per_m_K": {"the change of mass alone": 112, "the change of the bonds alone": 115}, "other_conductivities_W_per_m_K": {"at 200 K": {"pure": 302, "with_defects": 131}, "at 400 K": {"pure": 116, "with_defects": 67.4}, "at 600 K": {"pure": 70.9, "with_defects": 46.9}, "with boundaries that limit free paths to 20 nm, at 300 K": {"pure": 18.1, "with_defects": 13.3}, "with boundaries that limit free paths to 100 nm, at 300 K": {"pure": 46.6, "with_defects": 25.8}, "with boundaries that limit free paths to 1000 nm, at 300 K": {"pure": 97.0, "with_defects": 43.3}}, "below_which_half_of_the_heat_is_carried_by_relaxation_times_at_300_K": {"frequency_THz": {"pure": 3.0}, "free_path_nm": {"pure": 440}}, "mean_scattering_rates_of_phonons_at_300_K_per_ns": {"1 THz": {"by_the_defects": 0.11, "by_their_mass_alone": 0.049, "by_their_bonds_alone": 0.046, "in_the_pure_crystal": 0.88}, "1.5 THz": {"by_the_defects": 0.71, "by_their_mass_alone": 0.29, "by_their_bonds_alone": 0.24, "in_the_pure_crystal": 2.3}, "2 THz": {"by_the_defects": 3.9, "by_their_mass_alone": 1.2, "by_their_bonds_alone": 0.86, "in_the_pure_crystal": 5.0}, "3 THz": {"by_the_defects": 270, "by_their_mass_alone": 20, "by_their_bonds_alone": 12, "in_the_pure_crystal": 13}, "4 THz": {"by_the_defects": 120, "by_their_mass_alone": 67, "by_their_bonds_alone": 110, "in_the_pure_crystal": 39}, "6 THz": {"by_the_defects": 95, "by_their_mass_alone": 33, "by_their_bonds_alone": 67, "in_the_pure_crystal": 56}}}, "lowest_resonance": {"frequency_THz": 3.0}, "the_guest's_neighbours": [{"to": "4 Si", "distance_Å": 2.34, "stretching_constant_eV_per_Å2": 6.4}], "Si's_neighbours_in_the_pure_crystal": [{"to": "4 Si", "distance_Å": 2.35, "stretching_constant_eV_per_Å2": 8.1}], "principal_stiffnesses_against_moving_that_atom_alone_eV_per_Å2": {"Zn": [9.3, 9.3, 9.3], "Si in the pure crystal": [14.3, 14.3, 14.3]}}, "PBEsol": {"mean_conductivity_at_300_K_without_free_carriers_W_per_m_K": {"pure": 127, "1e17 per cm³": 127, "1e18 per cm³": 124, "1e19 per cm³": 110, "1e20 per cm³": 71.4, "1e21 per cm³": 29.4}, "defects_per_cm3_that_lower_it_by": {"a tenth": 6.3e+18, "half": 1.5e+20}, "with_1e20_defects_per_cm3": {"fall_at_300_K_percent": 44, "added_thermal_resistivity_at_300_K_m_K_per_kW": 6.2, "conductivity_at_300_K_with_part_of_the_scattering_W_per_m_K": {"the change of mass alone": 89.6, "the change of the bonds alone": 92.6}, "other_conductivities_W_per_m_K": {"at 200 K": {"pure": 231, "with_defects": 108}, "at 400 K": {"pure": 87.3, "with_defects": 54.4}, "at 600 K": {"pure": 52.9, "with_defects": 37.2}, "with boundaries that limit free paths to 20 nm, at 300 K": {"pure": 15.3, "with_defects": 11.6}, "with boundaries that limit free paths to 100 nm, at 300 K": {"pure": 36.2, "with_defects": 21.8}, "with boundaries that limit free paths to 1000 nm, at 300 K": {"pure": 73.1, "with_defects": 36.5}}, "below_which_half_of_the_heat_is_carried_by_relaxation_times_at_300_K": {"frequency_THz": {"pure": 2.6}, "free_path_nm": {"pure": 540}}, "mean_scattering_rates_of_phonons_at_300_K_per_ns": {"1 THz": {"by_the_defects": 0.15, "by_their_mass_alone": 0.062, "by_their_bonds_alone": 0.065, "in_the_pure_crystal": 1.1}, "1.5 THz": {"by_the_defects": 1.1, "by_their_mass_alone": 0.38, "by_their_bonds_alone": 0.35, "in_the_pure_crystal": 2.8}, "2 THz": {"by_the_defects": 7.8, "by_their_mass_alone": 1.7, "by_their_bonds_alone": 1.3, "in_the_pure_crystal": 6.3}, "3 THz": {"by_the_defects": 130, "by_their_mass_alone": 47, "by_their_bonds_alone": 65, "in_the_pure_crystal": 21}, "4 THz": {"by_the_defects": 98, "by_their_mass_alone": 46, "by_their_bonds_alone": 100, "in_the_pure_crystal": 66}, "6 THz": {"by_the_defects": 81, "by_their_mass_alone": 28, "by_their_bonds_alone": 64, "in_the_pure_crystal": 84}}}, "lowest_resonance": {"frequency_THz": 2.7}, "the_guest's_neighbours": [{"to": "4 Si", "distance_Å": 2.32, "stretching_constant_eV_per_Å2": 6.6}], "Si's_neighbours_in_the_pure_crystal": [{"to": "4 Si", "distance_Å": 2.35, "stretching_constant_eV_per_Å2": 7.7}], "principal_stiffnesses_against_moving_that_atom_alone_eV_per_Å2": {"Zn": [9.3, 9.3, 9.3], "Si in the pure crystal": [13.1, 13.1, 13.1]}}}, "agreement": "At 300 K, 1e20 of these defects per cm³ lower the mean conductivity by 47% in r²SCAN, 48% in HSE06 and 44% in PBEsol. So the methods agree closely on the added resistivity, whose largest value is 1.11 times the smallest. Beside that of the Si that it replaces, the guest's mean stiffness is 32% lower in r²SCAN, 35% lower in HSE06 and 29% lower in PBEsol. In every method the changes of mass and of the bonds scatter about equally. The lowest resonance is at 3.1 THz in r²SCAN, 3.0 THz in HSE06 and 2.7 THz in PBEsol.", "structure": {"host": {"cell_in_Å": {"r²SCAN": {"a": 5.44}, "HSE06": {"a": 5.432}, "PBEsol": {"a": 5.436}}, "sites_in_r²SCAN": [["Si", "8a", 0.125, 0.125, 0.125]], "origin_choice": 2, "starting_structure": "a measured one from the Crystallography Open Database"}, "the_guest's_place_in_r²SCAN_as_fractions_of_the_cell": [0.126, 0.124, 0.124], "nearby_atoms_in_r²SCAN_in_Å_from_the_guest_with_x_along_a_and_y_in_the_plane_of_a_and_b": [["Zn", 0.0, 0.0, 0.0], ["Si", 1.34, -1.34, 1.36], ["Si", 1.34, 1.36, -1.34], ["Si", -1.35, 1.35, 1.35], ["Si", -1.36, -1.34, -1.34], ["Si", -0.04, -2.71, -2.71], ["Si", 2.71, 0.04, -2.71], ["Si", 2.71, -2.71, 0.04], ["Si", -0.04, 2.72, 2.72], ["Si", -2.72, -2.71, -0.03], ["Si", -2.72, 0.03, 2.72], ["Si", 2.71, 2.72, -0.03], ["Si", 0.03, 2.72, -2.71], ["Si", -2.72, -0.03, -2.71], ["Si", -2.72, 2.72, 0.03], ["Si", 0.03, -2.71, 2.72], ["Si", 2.71, -0.03, 2.72]]}, "notes": {"on all the methods": ["These values are for this defect alone, spread at random, with no clusters or precipitates. The higher concentrations may be far more than the crystal can dissolve.", "A charged defect comes with free carriers or with other defects that balance its charge, and their own scattering is left out, as is any heat that carriers conduct. For a shallow dopant, the free carriers can scatter more than the dopant does.", "Spin–orbit coupling is left out.", "In r²SCAN, the added resistivity at 1e20 per cm³ changes by 2.2% without the finest mesh of wavevectors, by relaxation times, and by 1.3% if the second neighbours' own force constants come from the strain alone.", "The pure crystal's own force constants and scattering rates were calculated once beforehand, in 83 core-hours, which the runs below leave out.", "VASP prints its BRMIX warning once in a charged cell's first, rough run, since that starts from neutral atoms' density. That one is harmless."]}, "run_times": ["r²SCAN relaxation in VASP, 2 runs (64 to 216 atoms): 372 to 1,551 s each on 32 vCPUs (AMD EPYC).", "r²SCAN relaxation in VASP (64 atoms): 118 s on 16 vCPUs (AMD EPYC).", "r²SCAN force constants in VASP (64 atoms): 417 s on 16 vCPUs (AMD EPYC).", "the change in the force constants, and the supercell's stability, 4 runs: 1 to 2 s each on 4 vCPUs (AMD EPYC, Intel Xeon).", "r²SCAN force constants in VASP, 2 runs (216 atoms): 1,104 to 1,460 s each on 32 vCPUs (AMD EPYC).", "the T-matrix, and the Boltzmann equation in phono3py, 3 runs: 399 to 493 s each on 16 vCPUs (AMD EPYC).", "the scattering's phase shifts, for any resonances, 3 runs: 65 to 96 s each on 16 vCPUs (AMD EPYC, Intel Xeon).", "HSE06 relaxation in VASP (64 atoms): 334 s on 16 vCPUs (AMD EPYC).", "HSE06 force constants in VASP (64 atoms): 944 s on 16 vCPUs (AMD EPYC).", "PBEsol relaxation in VASP (64 atoms): 44 s on 16 vCPUs (AMD EPYC).", "PBEsol force constants in VASP (64 atoms): 155 s on 16 vCPUs (AMD EPYC)."]}